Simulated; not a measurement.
{"formula": "V6FeGa", "space_group": "Pm-3", "property": "magnetic ordering temperature, exchange couplings and magnons", "method": {"name": "r²SCAN linear response, with a classical Monte Carlo", "program": "The DFT code and UppASD 6.0.2"}, "notes": ["The spins are turned slightly, with all the electrons free to relax, and the energy is mapped on E = −Σ J e·e over pairs of unit vectors, so a positive J favours parallel spins.", "The Curie–Weiss temperature is much rougher than an ordering temperature, and can have the wrong sign where couplings compete.", "A coupling's neighbours are the number of such pairs that an atom of its first site has, on average.", "The remaining notes are on the crystal's structure and ground state.", "r²SCAN puts the magnetic metals Cr, Fe and Co too low in energy beside many of their compounds, so one that has been made can seem unstable, most of all where that element is among its competing phases.", "r²SCAN can give a metal moments that are too large, or that the real one lacks, and can choose the wrong order."], "caution": "Some of these results are doubtful; see the notes after them.", "structure": {"cell": {"a": 4.699}, "sites": [["V", "6f", 0.2421, 0, 0.5], ["Fe", "1a", 0, 0, 0], ["Ga", "1b", 0.5, 0.5, 0.5]], "relaxed_in": "r²SCAN", "starting_structure": "a calculated one from the Open Quantum Materials Database"}, "values": {"curie_temperature_K": 95, "mean_field_temperature_K": 334, "curie_weiss_temperature_K": -712, "model_keeps_the_order": true, "magnon_bandwidth_meV": 196, "spin_wave_stiffness_meV_Å2": 1050, "exchange_stiffness_pJ_per_m": 2.8, "mean_spins_with_what_they_induce_μB": {"V": 0.36, "Fe": 1.47}, "chief_couplings": [{"pair": "V–V", "distance_Å": 2.27, "neighbours": 1, "spins": "parallel", "J_meV": -4.3}, {"pair": "V–V", "distance_Å": 2.42, "neighbours": 1, "spins": "parallel", "J_meV": -7.7}, {"pair": "V–V", "distance_Å": 2.88, "neighbours": 8, "spins": "parallel", "J_meV": -1.8}, {"pair": "V–Fe", "distance_Å": 2.61, "neighbours": 2, "spins": "opposed", "J_meV": -13.3}, {"pair": "V–Fe", "distance_Å": 4.27, "neighbours": 2, "spins": "opposed", "J_meV": -7.0}, {"pair": "Fe–Fe", "distance_Å": 4.7, "neighbours": 6, "spins": "parallel", "J_meV": -16.6}]}, "ground_state": {"method": "r²SCAN", "program": "dft", "energy_above_hull_meV_per_atom": 20, "magnetic_order": "ferrimagnetic"}, "notes_on_the_results": {"notes": ["In this calculation it is a metal.", "All of one atom's couplings add up to: V +22.0, Fe +139 meV. In such a sum each counts as positive where it favours this order. The model fades them out between 12 and 24 Å, and each sum is of the faded ones, though the chief couplings are given whole. In the model, parallel spins lie 73 meV per spin above this order, with the structure held.", "In the model this order is stable against every small turn, so no spiral, canting or other order lies lower.", "Pairs with the small moments of V carry 89% of the couplings. Such moments change their size as they turn, which the model leaves out, so the temperatures are rough. Couplings that oppose this order cancel 59% of those that favour it. The Monte Carlo's figure is sensitive to errors in that share. In a ferrimagnet the Curie–Weiss temperature describes only the susceptibility far above the transition, and says little about the transition itself.", "The magnons are from linear spin-wave theory without anisotropy. The higher magnons would be broadened by the electrons' spin flips.", "The response is on a k-mesh of 864 points, with a smearing of 0.1 eV.", "A metal's distant couplings converge slowly. In our test on 142 metals of up to 16 atoms, by the force theorem, a k-mesh 1.5 times as fine, with the couplings faded out by 36 Å, changed the mean-field temperature by a median 1%. It changed those stiffnesses and magnon speeds that we would give as values by a median 3%, and one in ten by over 14%, and it reversed the order's stability against small turns in 9 of the metals."]}, "run_times": {"this_property": ["r²SCAN single point (8 atoms, 128 k-points, spin-polarised, light settings): 7 s on 4 vCPUs (AMD EPYC).", "r²SCAN single point with exchange couplings (8 atoms, 864 k-points, spin-polarised): 17 min on 8 vCPUs (Intel Xeon).", "UppASD, classical Heisenberg Monte Carlo temperature scan with the model's ground state and spin waves (7 spins and 13,901 couplings per cell, supercells of some thousands of spins): 13 min on 4 vCPUs (AMD EPYC).", "Together these used 3.1 vCPU-hours."]}}